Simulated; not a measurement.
{"formula": "Y2Ti2O7", "space_group": "Fd-3m", "property": "core-level shift in X-ray photoemission", "of": {"line": "Ti 2p", "reference": "titanium, in space group 194"}, "method": {"name": "r²SCAN without spin–orbit coupling, with a core electron taken out of one atom in a supercell of 88 atoms, and the valence electrons relaxed (ΔSCF). Our own script subtracts the reference crystal's result", "program": "VASP 6.6.1, with our DFT code and pydefect 0.10.1 for a charged supercell's images", "known_error": "In our tests on 16 lines of oxides with a gap, 11 shifts were 0.4 to 1.5 eV above the measured ones, by 1.1 on average, and the others, which were Ti's and those of the narrow-gap Bi₂O₂Se, were up to 0.8 below them."}, "notes": ["The hole leaves the supercell charged. The screening part includes a correction of +0.38 eV for its periodic images, with the electrons' permittivity of 5.4 that our DFT code gives in r²SCAN.", "Counted from the valence band's top, as the known error's measurements of such crystals are too, a shift tells as much of that top as of the atom's charge. Counted from the Fermi level, as most spectra are, the line would lie higher by up to that top's real distance from the conduction band. The top is r²SCAN's, whose error differs between kinds of state, so a small shift between two crystals with unlike tops may be the functional's.", "A positive shift is a higher binding energy than the reference's. The initial-state part is from the level's depth in the ground state, and the screening part is positive where the hole is screened less well than in the reference. Satellites, vibrations and surfaces are left out.", "The level's depth is from the crystal's own cell, and the screening part from two runs of the supercell with the same settings, with the hole and without. There the hole's atom is a species of its own, and the others may have softer PAW files.", "The reference was calculated at its measured structure.", "The remaining notes are on the crystal's structure and ground state.", "A real form can lie above another if it is made at high pressure or temperature. DFT can also misrank two forms, as r²SCAN puts rutile above anatase, and hcp Co above bcc.", "In a wide-gap oxide of Ti, V, Nb, Ta, Mo or W, the gap in r²SCAN is typically 0 to 15% below the measured edge of absorption, by our tests."], "values": {"binding_energy_from_the_valence_band_top_eV": 455.35, "binding_energy_shift_eV": 1.55, "initial_state_part_eV": -0.25, "screening_part_eV": 1.8, "counted_from": "the valence band's top", "reference_counted_from": "the Fermi level"}, "structure": {"origin_choice": 2, "cell": {"a": 10.095}, "sites": [["Y", "16c", 0, 0, 0], ["Ti", "16d", 0.5, 0.5, 0.5], ["O", "8a", 0.125, 0.125, 0.125], ["O", "48f", 0.4204, 0.125, 0.125]], "relaxed_in": "r²SCAN", "starting_structure": "a measured one from the Crystallography Open Database"}, "ground_state": {"method": "r²SCAN", "program": "our DFT code", "energy_above_hull_meV_per_atom": 9, "magnetic_order": "none"}, "notes_on_the_results": {"notes": ["The remaining notes are on the crystal's structure and ground state.", "The crystal lies 9 meV per atom above another structure of this formula, one built by analogy with a form of Nd₂Ti₂O₇, in space group P2_1."]}, "run_times": {"this_property": ["Our DFT code, r²SCAN DFPT permittivity and Born charges with their ground state (22 atoms, 4×4×4 k-mesh, 4×4×4 k-mesh for the density and further k-points of its own for the field's response): 13 s on 16 vCPUs (Intel Xeon).", "pydefect, image-charge correction: 2 s on 4 vCPUs (AMD EPYC).", "Its runs, timed or not, include those on its reference."]}}